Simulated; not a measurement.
{"formula": "Ti5Zn2Ga", "space_group": "I4/mmm", "property": "magnetic moments under pressure", "method": {"name": "r²SCAN, from cells of slightly less and more volume with the shape and atoms relaxed, at 0 K", "program": "dft", "known_error": "In our tests of r²SCAN on three strongly magnetic metals, the net moment's fall with pressure was within 12% of the measured one in two of them, but three times too small in YFe₂, and in 29 crystals whose d ln m/d ln V was 1 or more, another meta-GGA found no magnetic order in half, and typically differed by a factor of two in the rest."}, "notes": ["The remaining notes are on the crystal's structure and ground state.", "r²SCAN can give a metal moments that are too large, or that the real one lacks, and can choose the wrong order."], "caution": "The crystal's structure or ground state is in some doubt; see the notes after the results.", "values": {"log_moment_slope_with_log_volume": 1.68, "hydrostatic_bulk_modulus_GPa": 115}, "structure": {"cell": {"a": 3.972, "c": 16.081}, "sites": [["Ti", "2a", 0, 0, 0], ["Ti", "8g", 0, 0.5, 0.128], ["Zn", "4e", 0, 0, 0.2503], ["Ga", "2b", 0, 0, 0.5]], "relaxed_in": "r²SCAN", "starting_structure": "a calculated one from the Alexandria database"}, "ground_state": {"method": "r²SCAN", "program": "dft", "energy_above_hull_meV_per_atom": 12, "magnetic_order": "ferrimagnetic", "kind_of_order_is_decided_in_this_method": false}, "notes_on_the_results": {"notes": ["With 2% less and more volume (steps of 0.02 in ln V), and the shape and atoms relaxed, in the same magnetic order, the pressure changes by +2.38 and −2.20 GPa, which is a bulk modulus of 115 GPa. Each 1% of volume changes a by 0.32% and c by 0.36%.", "The integral of the spin density's size, which is 0.43 μB per atom, changes by −3.43% when squeezed and by +3.27% when stretched, so d ln m/d ln V is 1.68. The net moment changes by −0.036 and +0.025 μB per formula unit.", "The remaining notes are on the crystal's structure and ground state.", "The magnetic order is undecided, since the lowest states are too close to rank with confidence."]}, "run_times": {"this_property": ["r²SCAN relaxation in a fixed cell, 5 runs (8 atoms, 675 k-points, spin-polarised): from 13 s (1 step) to 21 s (3 steps) on 16 vCPUs (AMD EPYC), summing to 87 s."]}}